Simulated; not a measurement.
{"title": "A matched pair for the selective deposition of Mo: MoCl₅, with BuSH as the inhibitor, on W(110) and on Si₃N₄", "precursor": "MoCl₅ [molybdenum pentachloride]", "inhibitor": "BuSH [butanethiol]", "co-reactant": "H₂ [hydrogen]", "series": ["Selective deposition: each precursor, after BuSH [butanethiol], on two surfaces. The first is bare W(110), and the second is amorphous Si₃N₄ with 4.3 NH₂ and 4.3 NH per nm²", "Selective deposition: MoCl₅ [molybdenum pentachloride], after each inhibitor, on two surfaces. The first is bare W(110), and the second is amorphous Si₃N₄ with 4.3 NH₂ and 4.3 NH per nm²"], "method": "Plane-wave PAW DFT, on periodic slabs. Learned potentials quenched any glass and proposed the poses and paths, and r²SCAN+rVV10 refined the lowest, so it gives the structures, bond lengths and charges. The other functionals' energies are single points on those structures, with hybrids only where the slab has a gap. A lower pose or path may exist, and only a few sorts of first reaction were searched. On a layer those were up to three sorts at what is left of the surface, and one attack on the inhibitor.", "known_errors": "Such calculations failed our test of whether they predict a measured selectivity. A kinetic rule, which we fixed beforehand, turned their energies into a call of growth on one surface, on the other, or with no selectivity. It was right for 22 of 50 published cases (44%), where always saying “no selectivity” is right for 25. Of the 25 selective cases it got 6 and had 3 backwards, and it called 9 of the other 25 selective. Where all the functionals agreed it was right for 19 of 38. On 24 further cases it got 11, as does that same guess. This tests the slabs, the energies and that rule together, and says nothing of any one energy's accuracy. The simpler comparisons of rates that are given here weren't tested themselves, and neither they nor the methods' agreement should be read as a forecast of whether or where a film grows. Each surface is one small, ideal patch, which is taken to stay as it is. A rate is that of the most reactive site that was found, however scarce, so a face with few such sites can seem as reactive as one with many. Steps, grain boundaries, dirt, later reactions, the precursor's decomposition in the gas and the growth of nuclei are left out, so a ratio of first steps' rates isn't a film's selectivity. This method's transition states missed our check against measurements: r²SCAN+rVV10 put 18 of 19, mostly of small molecules on silicon and metals, lower against the gas than experiments do, and was off by 0.38 eV on average (76% of their mean size, or 3.7 decades in a rate at 250 °C), and rev-vdW-DF2 by 0.30 eV (59%). A second check judged r²SCAN+rVV10's mean errors by pass marks that we fixed beforehand. Its measurements are mostly of small molecules, and its desorptions mostly of weakly bound ones, near 200 K. The 55 free-energy barriers to desorption from metals were 22% off, mostly too high, which passes, but is no better than guessing one value for all (rev-vdW-DF2 was 30% off, mostly too low, and misses). Without Au and Ag r²SCAN+rVV10's error is 32%, which would miss. The 31 on bare oxides and graphite were 18% off, which passes (rev-vdW-DF2 was 29% off, and misses). The 20 prefactors of desorption were 1.5 decades off, mostly too high, which only just passes, but is no better than guessing one value for all. The 16 free-energy barriers to a first reaction on metals were 26% off, mostly too low, which misses (rev-vdW-DF2 was 26% off, mostly too low, and misses). The 14 free-energy barriers to a layer's decomposition on metals were 51% off, mostly too high, which misses, and is no better than guessing one value for all (rev-vdW-DF2 was 50% off, and misses). The worst was four times too high, in a perfect layer that left its fragments no free site, and 3 more layers gave no value. The 10 chances that a precursor reacts at a collision were 4.2 decades off, too high in 8, which misses, and is no better than guessing one value for all (rev-vdW-DF2 was 4.0 decades off, too high in 8, and misses). About half of those references are our estimates from the dose that saturates a face, whereas the calculation is for its best site. The 12 chances that H₂ or CH₄ reacts at a collision with a metal were 1.6 decades off, too high in 12, which passes (rev-vdW-DF2 was 1.0 decades off, too high in 10, and passes). The 43 full layers' densities were 27% off, which misses. On metals the outcome was right for 42 of 43 molecules that react on heating, and 18 of 27 that leave whole, which misses. Another 5 of its slowest cases hadn't ended. No rate was checked for a precursor of Mo, Ru or Hf, on a native oxide, or for any precursor on a layer. The Si₃N₄ slab isn't in its lowest form. The values here count from the slab as it was prepared, unless they say otherwise.", "definitions": "Energies are electronic ones, in eV, with no zero-point term. A binding energy, a top and a reaction energy count from the surface and the molecule apart, and are negative where they lie lower. A reaction's top is its highest saddle, or what stands in for one, and its products may lie higher still. Its barrier is that top above the whole molecule's bound state, as it's given. No barrier was searched between that state and the gas or a path's start, so the desorption barrier is taken as the binding's size. A reaction's values are those of the site where its path was followed, and its product may lie lower at another. A table of the fastest reaction's rates takes each method's own fastest at each temperature. But on a layer each reaction's way in from the gas was followed too, and gives the top where it's the harder step. A layer's loss counts from the intact layer, with any co-reactant apart. It's that of one of the better-held molecules, so a weaker one may go sooner, and the last ones later. A method that has no value for it is given r²SCAN+rVV10's in the fates. Those and the uptakes are a freshly dosed layer's, before any co-reactant. A star marks what is bound to the surface, and ·H a molecule or ligand that has taken up a hydrogen.", "rates": {"about": "Rates are by transition-state theory, from each named method's energies on r²SCAN+rVV10's structures, with a value for each temperature. The spread is the range of the methods' logarithms. rev-vdW-DF2 and optB88-vdW are close kin, so their agreement shows little. Gases are ideal, with their translation, rigid rotation, symmetry number and spin. Calculated vibrations are r²SCAN+rVV10's harmonic ones, of the whole molecule and of the surface's light atoms that it engages. A small imaginary one counts as real, and any under 50 cm⁻¹ is raised to that. Estimated vibrations come from a rule of ours, which turns a gas's rigid motions into soft vibrations and is fitted to calculated ones, so their prefactors are only typical ones. On 919 calculated states, most of them outside that fit, it misses the free energy's thermal part by 12% on average (about 13-fold in a rate at 280 °C), and by far more with bulky ligands, so it's shifted to match a like calculated state where there is one. Every site is taken to cover 0.2 nm², to match the calculated one, to ignore its neighbours and to trap each molecule that strikes it while it's empty. Desorption follows from that by detailed balance. “At once” marks a constant over kT/h, about 10¹³ s⁻¹, where this theory fails and no spread is given. A reaction's rate is how fast an unreacted site is converted for good, if that were its only reaction. A product can fall back until its by-product leaves, or until a further step uses it up, which is assumed to take a second. Only the time that a site spends unreacted is counted, so a rate can exceed that step's. A reaction with no barrier, whose product lies below the bound molecule, is taken straight from the gas, with no wait as that molecule, so its rate is an upper limit. A layer's group that leaves as a molecule counts as lost only once it's in the gas. An H atom that splits off an arriving molecule on a metal is assumed not to return. The rate includes the wait for a molecule, so it can't exceed the collisions, and methods that all reach that limit may still differ on the barrier. Tunnelling, other conformers and a weakly bound molecule's free gliding are left out, so the spread isn't the whole error. These are single steps on an ideal face, and not rates of growth.", "celsius": [250, 400, 550], "pressures_Pa": {"inhibitor": 100, "co-reactant": 100}}, "surfaces": {"W(110)": {"is": "bare W(110)", "work_function_eV": {"r²SCAN+rVV10": 4.99}}, "Si₃N₄": {"is": "amorphous Si₃N₄ with 4.3 NH₂ and 4.3 NH per nm²", "note": "This is one patch of 1.2 nm² of one glass, whose sites differ from each other and from other patches'. Its top has tetrahedra that share an edge, which may be unusually reactive.", "slab's_band_edges_from_the_vacuum_eV": {"r²SCAN+rVV10": {"highest_filled": -4.53, "lowest_empty": -0.76}, "HSE06-D3(BJ)": {"highest_filled": -5.15, "lowest_empty": -0.75}}}}, "precursor_on_the_clean_surfaces": {"W(110)": {"cell": "1.13 nm², 64 atoms before the gas, 3×3 k-points and 510 eV", "doubts": ["Some of these results are doubtful; see the notes after them."], "whole_molecule": {"held_by": "4 bonds between its Mo and the face's W and 6 bonds between its Cl and the face's W", "shortest_distances_Å": {"its Mo to the face's W": 2.74, "its Cl to the face's W": 2.42}, "its_most_stretched_bond": "Mo–Cl, by 18%", "bader_charge_of_the_bound_molecule_e": -1.73, "binding_energy_eV": {"r²SCAN+rVV10": -6.79, "rev-vdW-DF2": -6.19, "optB88-vdW": -6.05, "spread": "0.74 eV (11%)"}, "vibrations": "calculated", "desorption": {"log10_prefactor_per_second_at_400_C": 18.0, "log10_rate_constant_per_second": {"r²SCAN+rVV10": [-46.1, -31.8, -22.7], "rev-vdW-DF2": [-40.3, -27.3, -19.1], "optB88-vdW": [-39.0, -26.3, -18.2], "spread": [7.1, 5.5, 4.5]}}}, "fastest_reaction_by_r²SCAN+rVV10_at_400_C": {"equation": "MoCl₅ → MoCl₄* + Cl*", "doubts": ["Some of these results are doubtful; see the notes after them."], "sort": "scission of its Mo–Cl bond", "lengths_at_its_top_Å": {"Mo–Cl, parting": 2.69}, "bader_charge_of_the_gas's_atoms_at_its_end_e": -1.92, "vibrations": "calculated", "log10_prefactor_per_second_at_400_C": 12.5, "notes_on_the_results": {"doubts": ["By r²SCAN+rVV10 at 400 °C its product mostly falls back, so its rate rests on the assumed further step, and would be higher if that is quicker, as when its parts move apart on the metal or one of them desorbs."]}}, "notes_on_the_results": {"doubts": ["The search for poses also met a reacted state (MoCl₅ → MoCl₃* + Cl* + Cl*) at about -7.4 eV in r²SCAN+rVV10, below the bound molecule and every product on the surface that is given. No path to it is given, so the molecule may be held more firmly than these values and rates suggest."]}}, "Si₃N₄": {"cell": "1.16 nm², 105 atoms before the gas, 1×1 k-points and 510 eV", "doubts": ["Some of these results are doubtful; see the notes after them."], "whole_molecule": {"held_by": "1 bond between its Mo and the face's N and 2 hydrogen bonds between its Cl and the face's H", "shortest_distances_Å": {"its Mo to the face's N": 1.88, "its Cl to the face's H": 2.08}, "its_most_stretched_bond": "Mo–Cl, by 10%", "bader_charge_of_the_bound_molecule_e": -0.68, "binding_energy_eV": {"r²SCAN+rVV10": -2.49, "rev-vdW-DF2": -2.27, "optB88-vdW": -2.47, "HSE06-D3(BJ)": -2.83, "spread": "0.56 eV (22%)"}, "vibrations": "calculated", "desorption": {"log10_prefactor_per_second_at_400_C": 18.3, "log10_rate_constant_per_second": {"r²SCAN+rVV10": [-4.3, 0.8, 3.9], "rev-vdW-DF2": [-2.2, 2.4, 5.2], "optB88-vdW": [-4.1, 0.9, 4.1], "HSE06-D3(BJ)": [-7.5, -1.8]}}}, "fastest_reaction_by_r²SCAN+rVV10_at_400_C": {"equation": "N–H* + MoCl₅ → N–MoCl₄* + HCl", "sort": "exchange of its Cl with the face's N–H", "lengths_at_its_top_Å": {"N–H, parting": 3.25, "Mo–Cl, parting": 3.53, "Mo–N, forming": 1.92}, "vibrations": "calculated", "log10_prefactor_per_second_at_400_C": 12.4, "notes_on_the_results": {"doubts": ["At its path's end the HCl has given its proton to another atom, so its desorption energy includes its forming again."]}}, "other_reactions": [{"equation": "MoCl₅ → MoCl₅*, with new covalent bonds", "notes_on_the_results": {"doubts": ["At 400 °C its product mostly falls back."]}}], "notes_on_the_results": {"doubts": ["One of the face's protons moved to, or well towards, another atom under the bound molecule. The binding includes that, and no barrier to it was searched for."]}}}, "inhibitor_on_the_clean_surfaces": {"W(110)": {"cell": "1.13 nm², 64 atoms before the gas, 3×3 k-points and 510 eV", "whole_molecule": {"held_by": "2 bonds between its S and the face's W", "shortest_distances_Å": {"its S to the face's W": 2.42}, "bader_charge_of_the_bound_molecule_e": -0.22, "binding_energy_eV": {"r²SCAN+rVV10": -2.16, "rev-vdW-DF2": -1.87, "optB88-vdW": -1.83, "spread": "0.33 eV (15%)"}, "vibrations": "calculated", "desorption": {"log10_prefactor_per_second_at_400_C": 18.0, "log10_rate_constant_per_second": {"r²SCAN+rVV10": [-1.8, 2.7, 5.5], "rev-vdW-DF2": [1.1, 4.9, 7.3], "optB88-vdW": [5.2, 7.5]}}}, "fastest_reaction_by_r²SCAN+rVV10_at_400_C": {"equation": "BuSH → SBu* + H*, by S–H scission", "doubts": ["Some of these results are doubtful; see the notes after them."], "sort": "scission of its S–H bond", "bader_charge_of_the_gas's_atoms_at_its_end_e": -1.09, "vibrations": "calculated", "notes_on_the_results": {"doubts": ["No barrier was found on the path to its product, so its rate is an upper limit."]}}, "other_reactions": [{"equation": "BuSH → C₄H₉* + S* + H*, in which further bonds part too", "doubts": ["Some of these results are doubtful; see the notes after them."], "notes_on_the_results": {"doubts": ["Bonds other than its own changed too, and the energies include that.", "A path with a saddle 0.62 eV lower was passed over, for its poorer product or its other stages.", "Its reaction energy is that of a lower form of the product, to which no way was calculated."]}}]}, "Si₃N₄": {"cell": "1.16 nm², 105 atoms before the gas, 1×1 k-points and 510 eV", "whole_molecule": {"held_by": "1 hydrogen bond between its H and the face's N and 1 hydrogen bond between its S and the face's H", "shortest_distances_Å": {"its H to the face's N": 2.03, "its S to the face's H": 2.5}, "bader_charge_of_the_bound_molecule_e": -0.04, "binding_energy_eV": {"r²SCAN+rVV10": -0.77, "rev-vdW-DF2": -0.71, "optB88-vdW": -0.87, "HSE06-D3(BJ)": -0.88, "ωB97M-V": -0.77, "spread": "0.17 eV (22%)"}, "vibrations": "calculated", "desorption": {"log10_prefactor_per_second_at_400_C": 17.1, "log10_rate_constant_per_second": {"r²SCAN+rVV10": [10.9, 12.3, 13.2], "rev-vdW-DF2": [11.5, 12.8, "at once"], "optB88-vdW": [9.9, 11.6, 12.6], "HSE06-D3(BJ)": [9.8, 11.5, 12.5], "ωB97M-V": [10.9, 12.3, 13.2], "spread": [1.7, null]}}}, "fastest_reaction_by_r²SCAN+rVV10_at_400_C": {"equation": "NH₂* + BuSH → SBu* + NH₃", "sort": "condensation of its S–H with the face's N–H group", "lengths_at_its_top_Å": {"S–H, parting": 2.42, "H–N, forming": 1.02, "Si–S, forming": 2.84}, "reaction_energy_with_the_by_product_in_the_gas_eV": {"r²SCAN+rVV10": -0.19, "rev-vdW-DF2": -0.22, "optB88-vdW": -0.29, "HSE06-D3(BJ)": -0.34, "ωB97M-V": -0.2, "spread": "0.15 eV (79%)"}, "the_same_with_the_product_settled_to_a_lower_form_which_the_rates_do_not_use_eV": {"r²SCAN+rVV10": -0.32, "rev-vdW-DF2": -0.33, "HSE06-D3(BJ)": -0.46, "ωB97M-V": -0.36}, "desorption_barrier_of_the_by_product_eV": {"r²SCAN+rVV10": 0.54, "rev-vdW-DF2": 0.51, "optB88-vdW": 0.57, "HSE06-D3(BJ)": 0.56, "ωB97M-V": 0.55, "spread": "0.06 eV (11%)"}, "vibrations": "calculated", "log10_prefactor_per_second_at_400_C": 11.5}, "other_reactions": [{"equation": "BuSH → SBu* + H*, by S–H scission, opening one of the face's Si–N bonds", "notes_on_the_results": {"doubts": ["At 400 °C its product mostly falls back."]}}]}}, "inhibitor_layers": {"W(110)": {"form": "a layer of C₄H₉S from BuSH, held by S–W bonds (BuSH → C₄H₉S* + ½ H₂)", "molecules_in_the_cell": 9, "molecules_per_nm2": 6.1, "height_Å": 8.1, "bonds_to_the_face": {"S–W": {"for_each_molecule": 2.9, "mean_Å": 2.48}}, "share_of_the_face_hidden_from_above": 0.99, "widest_opening_from_above_Å": 0.4, "widest_opening_with_one_missing_Å": 3.0, "energy_of_adding_the_first_eV": {"r²SCAN+rVV10": -2.84, "rev-vdW-DF2": -2.58, "optB88-vdW": -2.56, "spread": "0.28 eV (10%)"}, "loss_by_heat": {"equation": "C₄H₉S* → C₄H₉* + S*", "doubts": ["Some of these results are doubtful; see the notes after them."], "vibrations": "calculated and estimated", "notes_on_the_results": {"doubts": ["By r²SCAN+rVV10 at 400 °C its product mostly falls back, so its rate of crossing is an upper limit on its decomposing by this path.", "In C₄H₉S* → C₄H₉* + S* nothing was followed to the gas. Its products were reached by no joined path, and may still lie far above their lowest places. So the molecule may decompose nearly as fast as it crosses that top.", "Its reaction energy is that of a lower form of the product, to which no way was calculated.", "The layer is crowded, in that its weakest molecule gains 0.6 eV less than a lone one in r²SCAN+rVV10. Any one molecule's loss can relieve that, so a fast loss may only thin the layer."]}}, "loss_by_H₂": {"equation": "C₄H₉S* + H₂ → BuSH + H*", "doubts": ["Some of these results are doubtful; see the notes after them."], "note": "In r²SCAN+rVV10 its top is crossed far faster than this, and the rate is set by the escape of what leaves.", "reaction_energy_with_the_by_product_in_the_gas_eV": {"rev-vdW-DF2": 2.11, "optB88-vdW": 2.34}, "vibrations": "calculated", "notes_on_the_results": {"doubts": ["Another proposed path, which might be lower, came to nothing in DFT.", "A stretch of its way has no located saddle, and a higher one may lie there.", "This is of H₂'s binding. No bound state of the whole molecule was found.", "The layer is crowded, in that its weakest molecule gains 0.6 eV less than a lone one in r²SCAN+rVV10. Any one molecule's loss can relieve that, so a fast loss may only thin the layer."]}}}, "Si₃N₄": {"height_Å": 4.0, "bonds_to_the_face": {"S–Si": {"for_each_molecule": 1.0, "mean_Å": 2.16}}, "share_of_the_face_hidden_from_above": 0.75, "widest_opening_with_one_missing_Å": 5.9, "face's_protons_left_in_the_cell": {"N–H": 9}, "energy_of_adding_the_first_eV": {"optB88-vdW": -0.54, "HSE06-D3(BJ)": -0.61, "ωB97M-V": -0.45}, "notes_on_the_results": {"doubts": ["By r²SCAN+rVV10 this form wouldn't be taken up in 100 s at 100 Pa and then stay for a second, between 100 and 300 °C, so the layer may not form."]}}}, "precursor_on_a_full_layer": {"W(110)": {"note": "These take the layer as given, though r²SCAN+rVV10 doesn't show it to stay at 250 or 400 or 550 °C.", "cell": "1.48 nm², with 210 atoms in the slab and its layer, 2×2 k-points and a cutoff of 510 eV", "doubts": ["Some of these results are doubtful; see the notes after them."], "whole_molecule": {"held_by": "the charge that it has traded with the surface, with no bond or hydrogen bond, going by distances", "shortest_distances_Å": {"its Cl to an inhibitor's H": 2.74}, "height_of_its_Mo_above_the_undisturbed_layer's_highest_heavy_atom_Å": 3.4, "bader_charge_of_the_bound_molecule_e": -0.66, "binding_energy_eV": {"r²SCAN+rVV10": -1.62, "rev-vdW-DF2": -1.31, "optB88-vdW": -1.51, "spread": "0.31 eV (19%)"}, "vibrations": "estimated", "desorption": {"log10_prefactor_per_second_at_400_C": 16.8, "log10_rate_constant_per_second": {"r²SCAN+rVV10": [2.6, 5.8, 7.8], "rev-vdW-DF2": [5.6, 8.1, 9.7], "optB88-vdW": [3.7, 6.6, 8.5], "spread": [3.0, 2.3]}}}, "fastest_reaction_by_r²SCAN+rVV10_at_400_C": {"doubts": ["Some of these results are doubtful; see the notes after them."], "sort": "an attack at the S that anchors the inhibitor, with a ligand going to the face's W", "reaction_energy_with_the_by_product_in_the_gas_eV": {"r²SCAN+rVV10": 0.47, "rev-vdW-DF2": 0.37, "optB88-vdW": 0.49, "spread": "0.12 eV (26%)"}, "vibrations": "estimated", "log10_prefactor_per_second_at_400_C": 11.8, "notes_on_the_results": {"doubts": ["A constrained structure stands in for its transition state, so its rate is rough.", "Its top is a structure with the whole precursor held where its way in between the inhibitors was hardest in the learned potential. That top, and so the barrier, are those of getting in between the inhibitors, and not of the change in bonds.", "The surface without what leaves was built afresh from the undisturbed layer, which gave a lower form than the search's own. No path to that form was searched.", "Other bonds changed too, or an inhibitor was pushed up, and the energies include that."]}}, "notes_on_the_results": {"doubts": ["The bound precursor is partly or wholly an ion, with no bond to the face or the layer. Such ions repel, so this binding holds only for about one to a cell, and doesn't show that they would fill the sites. No hybrid checked that transfer of charge, which semilocal functionals tend to overstate."]}}, "Si₃N₄": "It wasn't calculated, since this layer isn't shown to stay at any of these temperatures, by any of the methods."}, "precursor_on_a_layer_with_one_molecule_missing": {"W(110)": {"note": "These take the layer as given, though r²SCAN+rVV10 doesn't show it to stay at 250 or 400 or 550 °C.", "cell": "1.48 nm², with 196 atoms in the slab and its layer, 2×2 k-points and a cutoff of 510 eV", "doubts": ["Some of these results are doubtful; see the notes after them."], "not_searched": ["The products of scission of its Mo–Cl bond didn't keep their bonds as DFT relaxed them."], "whole_molecule": {"held_by": "the charge that it has traded with the surface, with no bond or hydrogen bond, going by distances", "shortest_distances_Å": {"its Cl to an inhibitor's H": 2.68}, "bader_charge_of_the_bound_molecule_e": -0.82, "binding_energy_eV": {"r²SCAN+rVV10": -2.2, "rev-vdW-DF2": -1.75, "optB88-vdW": -2.05, "spread": "0.45 eV (20%)"}, "vibrations": "estimated", "desorption": {"log10_prefactor_per_second_at_400_C": 16.8, "log10_rate_constant_per_second": {"r²SCAN+rVV10": [-2.9, 4.3], "rev-vdW-DF2": [4.8, 7.0], "optB88-vdW": [2.6, 5.1]}}}, "notes_on_the_results": {"doubts": ["The whole precursor binds more strongly once it has entered between the inhibitors, which is listed as a reaction.", "The bound precursor is partly or wholly an ion, with no bond to the face or the layer. Such ions repel, so this binding holds only for about one to a cell, and doesn't show that they would fill the sites. No hybrid checked that transfer of charge, which semilocal functionals tend to overstate.", "The search met a form of the layer that lies 0.20 eV below the one that it was given, and its energies count from that."]}}, "Si₃N₄": "It wasn't calculated, since this layer isn't shown to stay at any of these temperatures, by any of the methods."}, "comparison": {"about": "These are calculated steps on ideal slabs, and no forecast of whether or where a film grows, even where the methods agree. A rule that we built on such steps called 22 of 50 published cases of selective deposition rightly (44%), where always saying “no selectivity” gets 25. What follows comes from the same states as the rates above. The precursor's uptake is how often an empty site gains it for at least a second. Where the bound molecule stays that long, every collision is assumed to count, less any that a calculated saddle before that state turns back. Otherwise it's the collisions times the chance of its likeliest reaction that leaves its central atom there. It has a range where a product can fall back or carry that atom off, or where the whole molecule, if it ignored its neighbours, would fill most sites but leaves within a second, as the further step that uses that state up takes a second or no time. Where r²SCAN+rVV10 has a by-product leave within that second, its calculated exit is the further step, and gives no range. By our own criterion the inhibitor stays where a lone molecule takes the layer's form within 100 s at 100 Pa, and then can't return to the gas within a second. A form that loses an H to a metal, or an acidic one to a bare metallic nitride's N or a metal's adsorbed O (whose hop to the metal is assumed), stays instead unless it's over 0.2 eV uphill in free energy, with that H adsorbed or gone as H₂ at 0.1 Pa, and always where we lack the H's energy. The layer is then taken to be complete, unless heat removes one of its molecules, or takes one over the top of a scission on a metal (other than a β hydrogen's), within a second, which may only thin it, and the precursor then has no rate. Nor has it where a form that wouldn't last crosses such a top, or loses one of two fragments other than H, sooner than it returns to the gas. Otherwise, where no form stays the surface is taken to be clean, though a few molecules may still break there, and where only another form does, whose layer wasn't calculated, the precursor has no rate. A layer is full by our own cut-off on what a further molecule gains, and a missing molecule's site is as it was before the inhibitor came. Further bonds, cross-links and reactions of a molecule's leftover ligands are left out, and only a few sorts of loss were searched. A form that has given off a by-product is assumed not to return, though on a hydroxylated oxide it might, by taking a neighbouring OH's proton.", "the_inhibitor's_fate": {"W(110)": {"r²SCAN+rVV10": ["thins or decomposes", "thins or decomposes", "thins or decomposes"], "rev-vdW-DF2": ["thins or decomposes", "thins or decomposes", "thins or decomposes"], "optB88-vdW": ["thins or decomposes", "thins or decomposes", "thins or decomposes"]}, "Si₃N₄": {"r²SCAN+rVV10": ["reacts too slowly to stay", "reacts too slowly to stay", "reacts too slowly to stay"], "rev-vdW-DF2": ["reacts too slowly to stay", "reacts too slowly to stay", "reacts too slowly to stay"], "optB88-vdW": ["reacts too slowly to stay", "reacts too slowly to stay", "reacts too slowly to stay"], "HSE06-D3(BJ)": ["reacts too slowly to stay", "reacts too slowly to stay", "reacts too slowly to stay"], "ωB97M-V": ["reacts too slowly to stay", "reacts too slowly to stay", "reacts too slowly to stay"]}}, "log10_of_the_precursor's_uptake_on_W(110)_over_that_on_Si₃N₄": {"without the inhibitor": {"r²SCAN+rVV10": [0.0, 0.1, 0.5], "rev-vdW-DF2": [0.0, 0.5, "0.4 to 1.4"], "optB88-vdW": [0.0, 0.0]}}, "at_400_C": {"without the inhibitor": "By r²SCAN+rVV10, on W(110) the precursor binds by 6.8 eV and stays, and is assumed to be taken up at every collision, which is an upper limit, as any barrier on its way in is left out. On Si₃N₄ the precursor is taken up by reacting (N–H* + MoCl₅ → N–MoCl₄* + HCl), at about 10^4 s⁻¹. On Si₃N₄ that uptake is an empty site's, but most sites hold the whole molecule, and so react at about 10^2 s⁻¹. Its calculated uptake is within tenfold on the two by all 3 methods. It's over 1 s⁻¹ on both by all 3 methods."}}, "run_times": {"about": "Measured hours of all the calculations that this pair draws on, most of which other records share. A card is a GPU.", "programs": ["dft", "dft", "PET-MAD-S 1.6.0", "simple-dftd3 1.7"], "r²SCAN+rVV10": {"core_hours": 1968.76}, "rev-vdW-DF2": {"core_hours": 209.42}, "optB88-vdW": {"core_hours": 196.47}, "HSE06-D3(BJ)": {"core_hours": 0.23, "card_hours": 0.13}, "ωB97M-V": {"core_hours": 0.56, "card_hours": 0.12}, "searches, and other runs": {"core_hours": 567.01, "card_hours": 0.21}}}